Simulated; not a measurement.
{"step": "SiCl2CH3* → SiClCH3* + Cl*", "face": "NiSi₂(111)", "about": "Part of a network of reactions for the thermal atomic layer deposition of NiSi2 on itself. The slab was cut from the crystal at rev-vdW-DF2's lattice (a = 5.437 Å), and is 10.9 Å thick, with its lowest 50% of atoms held and Si outermost. In rev-vdW-DF2 it had the lowest surface energy of 18 endings of 9 low-index faces that aren't polar, each in its smallest cell, at chemical potentials midway between those of the film's equilibria with its two neighbouring solids. In rev-vdW-DF2's tests of this slab with Cl, CO and an adatom, a finer k-mesh than the energies' moved an energy of adsorption by up to 0.02 eV (2.5%), a wider cell (where the site was the same) by 0.009 eV (1.1%), and more held layers by 0.01 eV (1.2%), where the percentages are of those energies' mean size.", "method": "Plane-wave PAW DFT in our DFT code. rev-vdW-DF2 made the structures and vibrations, from starts that learned potentials proposed, and r²SCAN+rVV10, optB88-vdW and RPBE are single points on those structures. optB88-vdW is close kin to rev-vdW-DF2, so their agreement shows little, and RPBE has no dispersion, so it binds large fragments too weakly. A star marks what is adsorbed. Each fragment is alone in its cell on a clean face, where a film that grows is crowded and rough. Energies are electronic, with no zero-point energy unless they say so. The slab is Ni36Si72, with its lowest 54 atoms held, in a cell of 1.15 nm² by 27.5 Å, with a dipole correction. Its k-mesh is 2×2 shifted for structures and 3×3 shifted for energies, which are extrapolated from a Gaussian smearing of 0.2 eV. Each energy had a search for lower electronic states. rev-vdW-DF2's also tested for a magnet, and the other methods have spin only where it found one. Wavenumbers are with the slab held still, so by the reduced mass the stretch of a bond to one of its atoms is too low, by up to about half where that atom is much the lighter. Reactants and products are each at their lowest found, and apart, from runs that aren't among those timed here. Atoms count as bonded within 1.22 times the sum of their covalent radii plus 0.1 Å, and hollows of different stacking aren't told apart.", "search": "The learned potential PET-MAD began 18 scans and 40 guesses with the bonds half made, and refined the lowest, which it also tried at 24 other places. Another learned potential climbed from 32 copies of the lowest tops. DFT tried 3 of the lowest paths, and a lower one may exist. Moves between sites and conformers are taken to be faster than the step. One calculator jumped between all these structures, which is the likely cause of any warning on its trajectory's energy.", "known_errors": ["Against 15 barriers of small molecules on Ru, Rh, Ir and NiAl, derived from measurements (three are those of functionals that match molecular beams, one of them RPBE), the mean absolute error was 0.41 eV (46% of the mean size) in rev-vdW-DF2, 0.50 (55%) in r²SCAN+rVV10, 0.35 (39%) in optB88-vdW and 0.16 (18%) in RPBE. On average rev-vdW-DF2 put the 7 from the gas 0.56 eV (77%) too low, the 5 splittings on the surface 0.29 eV (31%) too low and the 3 recombinations 0.28 eV (22%) too high. In rev-vdW-DF2, 29 differences between them of over 0.2 eV (0.87 on average) were 58% off, and 86% had the right sign. So rev-vdW-DF2 missed our pass mark (0.2 eV and 25%, with differences under 50% off and 85% right in sign). RPBE met it. Trends between faces are barely tested. No measured case had a halogen, a precursor or a large ligand, or was on Mo or a silicide.", "A random 162 steps were searched again on PET-MAD alone, about three times as hard and from another seed. In rev-vdW-DF2 its top was over 0.1 eV lower (about 14% of a typical barrier) in 24, and that much higher in 11. Only 10 of the lower ones were converged saddles that lead to the products, and those were at most 0.5 eV lower.", "As a test of the program alone, VASP made r²SCAN+rVV10 single points on the same structures for 1099 steps of smaller fragments without spin. Its barriers differed from our DFT code's by a mean 0.004 eV (0.6% of their mean size), and by at most 0.03."], "outcome": "The top is a saddle that was converged on DFT's forces, with a negative curvature along its mode. DFT relaxations from its two sides gave the structures before and after it. Those could stop at 0.05 eV/Å, so either may be a shelf and no true minimum.", "top_above_the_reactants_eV": {"rev-vdW-DF2": 0.86, "r²SCAN+rVV10": 1.01, "optB88-vdW": 0.94, "RPBE": 1.05, "range": "0.19 eV, 20% of their mean size (0.15 eV without RPBE)"}, "reaction_energy_eV": {"rev-vdW-DF2": 0.16, "r²SCAN+rVV10": 0.2, "optB88-vdW": 0.19, "RPBE": 0.14, "range": "0.06 eV, 35% of their mean size (0.04 eV without RPBE)", "signs": "agree"}, "rates": {"about": "By transition-state theory, at kT/h over the highest in free energy of the top and the two sides, with no tunnelling, diffusion or count of equivalent paths. Where two fragments meet, a constant is per site, and is to be multiplied by both coverages. The adsorbate's atoms vibrate harmonically on a rigid slab, with imaginary modes and those under 50 cm⁻¹ raised to that, which understates the entropy of what is loosely bound.", "°C": [200, 300, 400], "forward": {"rev-vdW-DF2_zero_point_change_to_the_top_eV": -0.02, "rev-vdW-DF2_prefactor_over_the_top_at_300_°C_per_s": "1.8e+12", "log10_rate_constant_per_s": {"rev-vdW-DF2": [3.3, 4.9, 6.0], "r²SCAN+rVV10": [1.6, 3.5, 4.8], "optB88-vdW": [2.4, 4.2, 5.4], "RPBE": [1.3, 3.2, 4.6], "range": [2.0, 1.7, 1.4], "range_without_RPBE": [1.7, 1.4, 1.2]}}, "backward": {"rev-vdW-DF2_zero_point_change_to_the_top_eV": 0.0, "rev-vdW-DF2_prefactor_over_the_top_at_300_°C_per_s": "6.8e+11", "log10_rate_constant_per_s": {"rev-vdW-DF2": [4.4, 5.7, 6.6], "r²SCAN+rVV10": [3.1, 4.6, 5.7], "optB88-vdW": [3.8, 5.2, 6.2], "RPBE": [2.1, 3.8, 5.0], "range": [2.3, 1.9, 1.6], "range_without_RPBE": [1.3, 1.1, 0.9]}}}, "in_rev-vdW-DF2": {"apart": {"SiCl2CH3*": "Si to 1 Si", "SiClCH3*": "Si to 1 Ni and 2 Si", "Cl*": "Cl to 1 Si"}, "along_the_path": {"before": {"eV_against_the_top_on_the_structures_mesh": -0.21, "parting_Si5–Cl6_Å": 2.12, "bonded": "Si to 1 Ni"}, "top": {"eV_against_the_top_on_the_structures_mesh": 0.0, "parting_Si5–Cl6_Å": 2.32, "bonded": "Si to 1 Ni and 2 Si; Cl to 1 Si"}, "after": {"eV_against_the_top_on_the_structures_mesh": -0.43, "parting_Si5–Cl6_Å": 3.51, "bonded": "Si to 1 Ni and 1 Si; Cl to 1 Si"}}, "at_the_top": {"bonds_to_the_slab_Å": {"Si5–Ni(s)": [2.35], "Si5–Si(s)": [2.54, 2.93], "Cl6–Si(s)": [2.52]}, "own_bonds_Å": {"C1–H2": 1.1, "C1–H3": 1.1, "C1–H4": 1.1, "C1–Si5": 1.88, "Si5–Cl6": 2.32, "Si5–Cl7": 2.09}, "bader_charge_e": -0.16, "bader_charges_e": {"C1": -0.7, "H2": 0.04, "H3": 0.02, "H4": 0.03, "Si5": 1.84, "Cl6": -0.66, "Cl7": -0.74}, "work_function_eV": {"clean": 4.74, "with_it": 4.79}, "d_band_centre_of_the_bonded_atoms_when_clean_eV": -2.67, "largest_move_of_a_slab_atom_Å": 0.2, "wavenumbers_cm-1": "85i 55 65 76 110 145 161 172 218 263 277 476 673 767 782 1224 1383 1389 2935 3018 3038", "structure_Å": "C1 0.00 0.00 2.81; H2 -0.40 0.22 3.81; H3 0.41 0.93 2.39; H4 0.81 -0.74 2.89; Si5 -1.42 -0.65 1.76; Cl6 -2.81 1.10 2.38; Cl7 -2.26 -2.22 2.86; Ni(s) -1.94 -0.61 -0.53; Si(s) 0.03 -1.83 0.04; Si(s) -2.04 1.64 0.04"}}, "run_times": ["a search for a fragment's poses with the learned potential PET-MAD (115 atoms): 740 s on 16 vCPUs (Intel Xeon).", "a search for a step's saddles with the learned potential PET-MAD (115 atoms): 1,006 s on 16 vCPUs (AMD EPYC).", "rev-vdW-DF2 search for a saddle and its ends in our DFT code, with the learned potential PET-MAD choosing the steps, 2 runs (115 atoms): 807 to 1,242 s each on 16 vCPUs (AMD EPYC, Intel Xeon).", "rev-vdW-DF2 relaxation of a slab in our DFT code (108 atoms): 33 s on 16 vCPUs (AMD EPYC).", "rev-vdW-DF2 single point on a slab in our DFT code, with a search for lower electronic states, 3 runs (108 to 115 atoms): 26 to 305 s each on 16 vCPUs (AMD EPYC).", "r²SCAN+rVV10 single point on a slab in our DFT code, with a search for lower electronic states, 2 runs (108 to 115 atoms): 128 to 278 s each on 16 vCPUs (AMD EPYC, Intel Xeon).", "optB88-vdW single point on a slab in our DFT code, with a search for lower electronic states, 2 runs (108 to 115 atoms): 47 to 96 s each on 16 vCPUs (AMD EPYC, Intel Xeon).", "RPBE single point on a slab in our DFT code, with a search for lower electronic states, 2 runs (108 to 115 atoms): 45 to 98 s each on 16 vCPUs (AMD EPYC, Intel Xeon).", "searches for saddles and their ends with a learned potential, and not DFT (115 atoms): 19 s on one shared H100.", "rev-vdW-DF2 force constants of an adsorbate by finite differences in our DFT code, 2 runs (115 atoms): 357 to 390 s each on 16 vCPUs (AMD EPYC)."]}